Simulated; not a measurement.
{"formula": "Cu6TaNbTe8", "space_group": "P-4m2", "property": "band gap under pressure", "method": {"name": "r²SCAN+rVV10, from cells of slightly less and more volume with the shape and atoms relaxed, at 0 K", "program": "dft", "known_error": "In our tests of r²SCAN on nine mostly stiff crystals without moments, the gap's dE/d ln V was on average 1.0 eV from the measured one and its dE/dP 7 meV per GPa, though a soft crystal's error per GPa can be many times that."}, "notes": ["The slopes leave out spin–orbit coupling, which can change them.", "The remaining notes are on the crystal's structure and ground state.", "r²SCAN+rVV10 puts Cu's and Ag's filled d levels too high, so such a compound's gap is typically 0.6 to 1.1 eV too narrow, and can close."], "structure": {"cell": {"a": 8.347, "c": 5.902}, "sites": [["Cu", "1a", 0, 0, 0], ["Cu", "1b", 0.5, 0.5, 0], ["Cu", "4i", 0.2504, 0.2504, 0.5], ["Ta", "1c", 0.5, 0.5, 0.5], ["Nb", "1d", 0, 0, 0.5], ["Te", "4j", 0.2594, 0, 0.2408], ["Te", "4k", 0.2407, 0.5, 0.2405]], "relaxed_in": "r²SCAN+rVV10", "starting_structure": "a calculated one from the Materials Project"}, "values": {"gap_slope_with_pressure_meV_per_GPa": -32.8, "gap_slope_with_log_volume_eV": 1.25, "least_direct_gap_slope_with_log_volume_eV": null, "hydrostatic_bulk_modulus_GPa": 38.3}, "ground_state": {"method": "r²SCAN+rVV10", "program": "dft", "energy_above_hull_meV_per_atom": 0, "band_gap_eV": 1.11, "band_gap_with_spin_orbit_eV": 1.02, "magnetic_order": "none"}, "notes_on_the_results": {"notes": ["With 2% less and more volume (steps of 0.02 in ln V), and the shape and atoms relaxed, the pressure changes by +0.81 and −0.73 GPa, which is a bulk modulus of 38.3 GPa. Each 1% of volume changes a by 0.33% and c by 0.33%.", "The r²SCAN+rVV10 gap changes by −26 meV when squeezed and by +24 meV when stretched, so dE/d ln V is 1.25 eV and dE/dP is −32.8 meV per GPa.", "The least direct gap is given no slope, since the cell folds the bands of a smaller one."]}, "run_times": {"this_property": ["r²SCAN+rVV10 relaxation in a fixed cell, 5 runs (16 atoms, 175 k-points): from 18 s (1 step) to 38 s (3 steps) on 16 vCPUs (AMD EPYC), summing to 2.2 min.", "r²SCAN+rVV10 single point with band energies, 3 runs (16 atoms, 24 k-points, bands at 36 k-points): 15 to 21 s each on 16 vCPUs (AMD EPYC), summing to 54 s.", "Together these used 50 vCPU-minutes."]}}